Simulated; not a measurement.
{"formula": "CoPO4", "space_group": "Pna2_1", "property": "altermagnetism and spin splitting", "method": {"name": "r²SCAN+U (U = 2.3 eV on Co)", "program": "dft", "known_error": "Its classing of a given order agreed with a second analysis for all 137 antiferromagnets in our tests, and r²SCAN overstated the largest splitting by 40% in the one metal that we set against photoemission (Yang et al., arXiv:2405.12575)."}, "notes": ["The remaining notes are on the crystal's structure and ground state.", "In our tests on oxides, the gap in r²SCAN with a U missed measured ones by 0.5 eV on average, and was about as often too wide as too narrow.", "r²SCAN+U can choose the wrong magnetic order, or give one to a crystal that really has none."], "caution": "The crystal's structure or ground state is in some doubt; see the notes after the results.", "structure": {"cell": {"a": 10.43, "b": 5.08, "c": 6.657}, "sites": [["Co", "4a", 0.1527, 0.1667, 0], ["P", "4a", 0.0963, 0.6687, 0.2552], ["O", "4a", 0.0433, 0.2516, 0.7942], ["O", "4a", 0.1028, 0.3708, 0.2166], ["O", "4a", 0.1448, 0.8126, 0.0669], ["O", "4a", 0.1769, 0.7346, 0.4423]], "relaxed_in": "r²SCAN+U (U = 2.3 eV on Co)", "starting_structure": "a calculated one from the Materials Project"}, "values": {"is_altermagnet": true, "largest_spin_moment_within_a_sphere_μB": 2.9, "wave_type": "d", "mean_splitting_in_the_top_1_eV_of_filled_states_eV": 0.014, "mean_splitting_in_the_bottom_1_eV_of_empty_states_eV": 0.003, "largest_splitting_in_those_filled_states_eV": 0.116, "is_clearly_below_other_sorts_of_order": true, "best_other_order_less_best_altermagnet_meV_per_magnetic_atom": 5.8}, "measured": ["Measured on CoPO4 (Pnma): ordered moment 3.1 μB (for Co, neutron powder diffraction)."], "ground_state": {"method": "r²SCAN+U", "program": "dft", "energy_above_hull_meV_per_atom": 68, "magnetic_order": "antiferromagnetic"}, "notes_on_the_results": {"notes": ["In the calculated order, spins are opposed in all of the Co–Co pairs at 4.65 Å and in all at 4.91 Å. The real crystal's pattern can be another.", "It is an altermagnet, of d-wave type. No translation or inversion takes one spin's atoms to the other's, but a twofold screw rotation does. So the two spins' bands are split, with a sign that changes across two surfaces through Γ. Of the orders that were searched, the best that isn't an altermagnet lies 5.8 meV per Co higher. That compares the best order of each sort on the structure and k-points of the search's rougher runs, and so leaves out what each gains by relaxing. An order that alternates from cell to cell is no altermagnet. For each of the 7 distinct ways to double the cell, the one that is most like this order was also run, with no atom moved from this order's own relaxed structure. The lowest of those, which alternates across the (100) planes, lies 5.9 meV per Co higher. The energy that is given for the best other order counts the lowest of the doubled cells too.", "The splittings leave out spin–orbit coupling, and are between each band and the same band of the other spin at its k-point. A mean splitting is over a mesh of 251 k-points that is skewed to keep off the planes where symmetry allows no splitting. The largest splitting found in the top 1 eV of the filled states is 0.12 eV, between −0.87 and −0.75 eV from the valence top, at a point near k = (0.27, 0.47, 0.14). Bands are paired in order of energy, which understates a splitting where they cross. Here k is in the reciprocal axes of the conventional cell.", "The remaining notes are on the crystal's structure and ground state.", "Another structure of this formula, one from the Materials Project in space group Cmcm, lies 53 meV per atom below the crystal.", "Another structure of this formula, one from the Materials Project in space group Pnma, lies 46 meV per atom below the crystal."]}, "run_times": {"this_property": ["r²SCAN+U single point with band energies (24 atoms, 108 k-points, bands at 125 k-points, spin-polarised): 79 s on 16 vCPUs (AMD EPYC).", "r²SCAN+U single point, 8 runs (spin-polarised): from 23 s (24 atoms, 64 k-points) to 81 s (48 atoms, 32 k-points) on 16 vCPUs (AMD EPYC), summing to 5.3 min.", "Together these used 1.8 vCPU-hours."]}}